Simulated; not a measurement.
{"material": "amorphous Ti₀.₈Ca₀.₂O₁.₈ on GaN", "family": "amorphous insulators on GaN and silicon carbide", "design": {"channel": "GaN", "host": "Ti", "guest": "Ca", "share": 0.2, "nitrogen": 0}, "what": "one periodic stack of amorphous Ti₀.₈Ca₀.₂O₁.₈ and GaN(0001), with two interfaces", "formula": "Ca8Ga120Ti32H18N120O81", "method": "Quenched from the melt with the learned potential PET-MAD, and partly relaxed in r²SCAN with the channel's inner planes held. The barriers use this stack's line-up, HSE06 edges for the channel, and dielectric-dependent PBE0 edges for the vibrating glass. The channel is two mirrored halves, whose backs are capped with hydrogen and face each other across a gap.", "check_against_measurements": {"summary": "Barriers for holes were compared with 18 photoemission values from three groups, mostly of simple oxides on GaN. A change of insulator within one group's values was 0.63 eV off, against 1.03 eV for predicting no change, but among the metal oxides alone it was hardly better than predicting no change. Barriers for electrons failed the same check (1.6 eV off, no better than no change), and oxynitrides, the interface's own dipole and the other properties are unchecked.", "properties": {"barrier for holes": {"bar": "missed, with an error in a change of 0.63 eV, where 0.5 was allowed and predicting no change gives 1.03", "least_change_taken_as_resolved": "0.65 eV"}}, "failed": {"barrier for electrons": "an error in a change of 1.63 eV, against a bar of 0.50 and 1.60 for predicting no change"}}, "known_limit": "Against 12 measured cases on GaN and SiC, ten of this method's conduction edges were within about 0.8 eV, as often high as low. MgO's was about 3 eV too low, and that of an oxide of Al and Ti 1.5 eV too high. So a change in the barrier for electrons between insulators was no better than predicting none.", "caveats": ["By our own rule, a cell is partly crystallised if its cations' strongest Bragg peak is over half a perfect crystal's. Glassy ones have 0.15 to 0.4 of it, and some lie between.", "The hybrid's gaps of these glasses can miss those of real films by about 2 eV either way. Silica's is 9.9 eV against a measured 8.9 (Afanas'ev and Stesmans, 2000), and MgO's barriers on GaN are 2.3 eV for holes and 0.1 for electrons, against a measured 1.2 and 2.8 (Supardan and colleagues, 2019)."], "against_photoemission": "This very pair wasn't compared. In the check's TiO₂ on GaN, the insulator's conduction edge over the channel's valence edge is 0.53 eV above one group's measured value, and the barrier for holes is 0.34 eV above one group's measured value. This design may miss by another amount.", "quench_ps": 14.1, "partly_crystallised": false, "strongest_bragg_peak_of_the_cations": 0.293, "barriers_ev": {"electrons": 0.91, "holes": 0.858}, "r2scan_gap_at_one_k_point_ev": 2.289, "largest_force_left_ev_angstrom": 0.192, "structure_from_learned_potential": {"lattice_angstrom": [[9.567, 5.524, 0.0], [-9.567, 5.524, 0.0], [0.0, 0.0, 45.7]], "sites_fractional": [["Ga", 0.0021, 0.5011, 0.6139], ["Ga", 0.1686, 0.8361, 0.6105], ["Ga", 0.9996, 0.0013, 0.6148], ["Ga", 0.1659, 0.3294, 0.616], ["Ga", 0.336, 0.67, 0.6136], ["Ga", 0.333, 0.1671, 0.6129], ["Ga", 0.5058, 0.4972, 0.6154], ["Ga", 0.6647, 0.832, 0.616], ["Ga", 0.4987, 0.0016, 0.6116], ["Ga", 0.6653, 0.3296, 0.6128], ["Ga", 0.833, 0.6634, 0.6128], ["Ga", 0.8361, 0.1674, 0.6141], ["N", 0.1684, 0.6668, 0.599], ["N", 0.3326, 0.0024, 0.5981], ["N", 0.1644, 0.1659, 0.5995], ["N", 0.3362, 0.4994, 0.6026], ["N", 0.5019, 0.8344, 0.5996], ["N", 0.5006, 0.3318, 0.5989], ["N", 0.6676, 0.6673, 0.6008], ["N", 0.8304, 0.9974, 0.6006], ["N", 0.6694, 0.1655, 0.5996], ["N", 0.8344, 0.4976, 0.5993], ["N", 0.9979, 0.8336, 0.6002], ["N", 0.0033, 0.3353, 0.6006], ["Ga", 0.1669, 0.6661, 0.5567], ["Ga", 0.3335, 0.001, 0.5561], ["Ga", 0.166, 0.1666, 0.5573], ["Ga", 0.3337, 0.4993, 0.5583], ["Ga", 0.5008, 0.8333, 0.5571], ["Ga", 0.5001, 0.3333, 0.5569], ["Ga", 0.6664, 0.6669, 0.5577], ["Ga", 0.8325, 0.9992, 0.5578], ["Ga", 0.6676, 0.1668, 0.5569], ["Ga", 0.8337, 0.4995, 0.5569], ["Ga", 0.9992, 0.8338, 0.5571], ["Ga", 0.0008, 0.3336, 0.5576], ["N", 0.0, 0.5, 0.5431], ["N", 0.1667, 0.8333, 0.5431], ["N", 0.0, 0.0, 0.5431], ["N", 0.1667, 0.3333, 0.5431], ["N", 0.3333, 0.6667, 0.5431], ["N", 0.3333, 0.1667, 0.5431], ["N", 0.5, 0.5, 0.5431], ["N", 0.6667, 0.8333, 0.5431], ["N", 0.5, 0.0, 0.5431], ["N", 0.6667, 0.3333, 0.5431], ["N", 0.8333, 0.6667, 0.5431], ["N", 0.8333, 0.1667, 0.5431], ["Ga", 0.0, 0.5, 0.5003], ["Ga", 0.1667, 0.8333, 0.5003], ["Ga", 0.0, 0.0, 0.5003], ["Ga", 0.1667, 0.3333, 0.5003], ["Ga", 0.3333, 0.6667, 0.5003], ["Ga", 0.3333, 0.1667, 0.5003], ["Ga", 0.5, 0.5, 0.5003], ["Ga", 0.6667, 0.8333, 0.5003], ["Ga", 0.5, 0.0, 0.5003], ["Ga", 0.6667, 0.3333, 0.5003], ["Ga", 0.8333, 0.6667, 0.5003], ["Ga", 0.8333, 0.1667, 0.5003], ["N", 0.1667, 0.6667, 0.4863], ["N", 0.3333, 1.0, 0.4863], ["N", 0.1667, 0.1667, 0.4863], ["N", 0.3333, 0.5, 0.4863], ["N", 0.5, 0.8333, 0.4863], ["N", 0.5, 0.3333, 0.4863], ["N", 0.6667, 0.6667, 0.4863], ["N", 0.8333, 1.0, 0.4863], ["N", 0.6667, 0.1667, 0.4863], ["N", 0.8333, 0.5, 0.4863], ["N", 0.0, 0.8333, 0.4863], ["N", 1.0, 0.3333, 0.4863], ["Ga", 0.1667, 0.6667, 0.4435], ["Ga", 0.3333, 1.0, 0.4435], ["Ga", 0.1667, 0.1667, 0.4435], ["Ga", 0.3333, 0.5, 0.4435], ["Ga", 0.5, 0.8333, 0.4435], ["Ga", 0.5, 0.3333, 0.4435], ["Ga", 0.6667, 0.6667, 0.4435], ["Ga", 0.8333, 1.0, 0.4435], ["Ga", 0.6667, 0.1667, 0.4435], ["Ga", 0.8333, 0.5, 0.4435], ["Ga", 0.0, 0.8333, 0.4435], ["Ga", 1.0, 0.3333, 0.4435], ["N", 0.0, 0.5, 0.4294], ["N", 0.1667, 0.8333, 0.4294], ["N", 0.0, 0.0, 0.4294], ["N", 0.1667, 0.3333, 0.4294], ["N", 0.3333, 0.6667, 0.4294], ["N", 0.3333, 0.1667, 0.4294], ["N", 0.5, 0.5, 0.4294], ["N", 0.6667, 0.8333, 0.4294], ["N", 0.5, 0.0, 0.4294], ["N", 0.6667, 0.3333, 0.4294], ["N", 0.8333, 0.6667, 0.4294], ["N", 0.8333, 0.1667, 0.4294], ["Ga", 0.0, 0.5, 0.3866], ["Ga", 0.1667, 0.8333, 0.3866], ["Ga", 0.0, 0.0, 0.3866], ["Ga", 0.1667, 0.3333, 0.3866], ["Ga", 0.3333, 0.6667, 0.3866], ["Ga", 0.3333, 0.1667, 0.3866], ["Ga", 0.5, 0.5, 0.3866], ["Ga", 0.6667, 0.8333, 0.3866], ["Ga", 0.5, 0.0, 0.3866], ["Ga", 0.6667, 0.3333, 0.3866], ["Ga", 0.8333, 0.6667, 0.3866], ["Ga", 0.8333, 0.1667, 0.3866], ["N", 0.1667, 0.6667, 0.3726], ["N", 0.3333, 1.0, 0.3726], ["N", 0.1667, 0.1667, 0.3726], ["N", 0.3333, 0.5, 0.3726], ["N", 0.5, 0.8333, 0.3726], ["N", 0.5, 0.3333, 0.3726], ["N", 0.6667, 0.6667, 0.3726], ["N", 0.8333, 1.0, 0.3726], ["N", 0.6667, 0.1667, 0.3726], ["N", 0.8333, 0.5, 0.3726], ["N", 0.0, 0.8333, 0.3726], ["N", 1.0, 0.3333, 0.3726], ["H", 0.3333, 1.0, 0.3503], ["H", 0.1667, 0.1667, 0.3503], ["H", 0.3333, 0.5, 0.3503], ["H", 0.5, 0.8333, 0.3503], ["H", 0.6667, 0.6667, 0.3503], ["H", 0.6667, 0.1667, 0.3503], ["H", 0.8333, 0.5, 0.3503], ["H", 0.0, 0.8333, 0.3503], ["H", 1.0, 0.3333, 0.3503], ["Ga", 0.9972, 0.5026, 0.0012], ["Ga", 0.1657, 0.8356, 0.9983], ["Ga", 0.9978, 0.0035, 0.9985], ["Ga", 0.1676, 0.3429, 0.0011], ["Ga", 0.3331, 0.6722, 0.0011], ["Ga", 0.3332, 0.1743, 0.9988], ["Ga", 0.501, 0.5118, 0.002], ["Ga", 0.6703, 0.8414, 0.0022], ["Ga", 0.4978, 0.0056, 0.9997], ["Ga", 0.6649, 0.3374, 0.9987], ["Ga", 0.8302, 0.6687, 0.9987], ["Ga", 0.8334, 0.1699, 0.9988], ["N", 0.1643, 0.6705, 0.0146], ["N", 0.3303, 0.0056, 0.0136], ["N", 0.1654, 0.1713, 0.0125], ["N", 0.3344, 0.5077, 0.0158], ["N", 0.5008, 0.84, 0.0137], ["N", 0.4996, 0.3407, 0.0134], ["N", 0.6702, 0.6736, 0.0154], ["N", 0.837, 0.0077, 0.0148], ["N", 0.6667, 0.1711, 0.0129], ["N", 0.8301, 0.5032, 0.0133], ["N", 0.9979, 0.8358, 0.0122], ["N", 0.9966, 0.3349, 0.0143], ["Ga", 0.1664, 0.6674, 0.0569], ["Ga", 0.3326, 0.0005, 0.0563], ["Ga", 0.1666, 0.1669, 0.0561], ["Ga", 0.3336, 0.5011, 0.0577], ["Ga", 0.5, 0.8342, 0.0568], ["Ga", 0.5, 0.3339, 0.0564], ["Ga", 0.6678, 0.6675, 0.0574], ["Ga", 0.8347, 0.0016, 0.057], ["Ga", 0.6671, 0.1673, 0.0561], ["Ga", 0.8326, 0.5004, 0.0564], ["Ga", 0.9998, 0.8335, 0.0558], ["Ga", 0.9992, 0.333, 0.0568], ["N", 0.0, 0.5, 0.0708], ["N", 0.1667, 0.8333, 0.0708], ["N", 0.0, 0.0, 0.0708], ["N", 0.1667, 0.3333, 0.0708], ["N", 0.3333, 0.6667, 0.0708], ["N", 0.3333, 0.1667, 0.0708], ["N", 0.5, 0.5, 0.0708], ["N", 0.6667, 0.8333, 0.0708], ["N", 0.5, 0.0, 0.0708], ["N", 0.6667, 0.3333, 0.0708], ["N", 0.8333, 0.6667, 0.0708], ["N", 0.8333, 0.1667, 0.0708], ["Ga", 0.0, 0.5, 0.1137], ["Ga", 0.1667, 0.8333, 0.1137], ["Ga", 0.0, 0.0, 0.1137], ["Ga", 0.1667, 0.3333, 0.1137], ["Ga", 0.3333, 0.6667, 0.1137], ["Ga", 0.3333, 0.1667, 0.1137], ["Ga", 0.5, 0.5, 0.1137], ["Ga", 0.6667, 0.8333, 0.1137], ["Ga", 0.5, 0.0, 0.1137], ["Ga", 0.6667, 0.3333, 0.1137], ["Ga", 0.8333, 0.6667, 0.1137], ["Ga", 0.8333, 0.1667, 0.1137], ["N", 0.1667, 0.6667, 0.1277], ["N", 0.3333, 1.0, 0.1277], ["N", 0.1667, 0.1667, 0.1277], ["N", 0.3333, 0.5, 0.1277], ["N", 0.5, 0.8333, 0.1277], ["N", 0.5, 0.3333, 0.1277], ["N", 0.6667, 0.6667, 0.1277], ["N", 0.8333, 1.0, 0.1277], ["N", 0.6667, 0.1667, 0.1277], ["N", 0.8333, 0.5, 0.1277], ["N", 0.0, 0.8333, 0.1277], ["N", 1.0, 0.3333, 0.1277], ["Ga", 0.1667, 0.6667, 0.1705], ["Ga", 0.3333, 1.0, 0.1705], ["Ga", 0.1667, 0.1667, 0.1705], ["Ga", 0.3333, 0.5, 0.1705], ["Ga", 0.5, 0.8333, 0.1705], ["Ga", 0.5, 0.3333, 0.1705], ["Ga", 0.6667, 0.6667, 0.1705], ["Ga", 0.8333, 1.0, 0.1705], ["Ga", 0.6667, 0.1667, 0.1705], ["Ga", 0.8333, 0.5, 0.1705], ["Ga", 0.0, 0.8333, 0.1705], ["Ga", 1.0, 0.3333, 0.1705], ["N", 0.0, 0.5, 0.1845], ["N", 0.1667, 0.8333, 0.1845], ["N", 0.0, 0.0, 0.1845], ["N", 0.1667, 0.3333, 0.1845], ["N", 0.3333, 0.6667, 0.1845], ["N", 0.3333, 0.1667, 0.1845], ["N", 0.5, 0.5, 0.1845], ["N", 0.6667, 0.8333, 0.1845], ["N", 0.5, 0.0, 0.1845], ["N", 0.6667, 0.3333, 0.1845], ["N", 0.8333, 0.6667, 0.1845], ["N", 0.8333, 0.1667, 0.1845], ["Ga", 0.0, 0.5, 0.2273], ["Ga", 0.1667, 0.8333, 0.2273], ["Ga", 0.0, 0.0, 0.2273], ["Ga", 0.1667, 0.3333, 0.2273], ["Ga", 0.3333, 0.6667, 0.2273], ["Ga", 0.3333, 0.1667, 0.2273], ["Ga", 0.5, 0.5, 0.2273], ["Ga", 0.6667, 0.8333, 0.2273], ["Ga", 0.5, 0.0, 0.2273], ["Ga", 0.6667, 0.3333, 0.2273], ["Ga", 0.8333, 0.6667, 0.2273], ["Ga", 0.8333, 0.1667, 0.2273], ["N", 0.1667, 0.6667, 0.2413], ["N", 0.3333, 1.0, 0.2413], ["N", 0.1667, 0.1667, 0.2413], ["N", 0.3333, 0.5, 0.2413], ["N", 0.5, 0.8333, 0.2413], ["N", 0.5, 0.3333, 0.2413], ["N", 0.6667, 0.6667, 0.2413], ["N", 0.8333, 1.0, 0.2413], ["N", 0.6667, 0.1667, 0.2413], ["N", 0.8333, 0.5, 0.2413], ["N", 0.0, 0.8333, 0.2413], ["N", 1.0, 0.3333, 0.2413], ["H", 0.3333, 1.0, 0.2636], ["H", 0.1667, 0.1667, 0.2636], ["H", 0.3333, 0.5, 0.2636], ["H", 0.5, 0.8333, 0.2636], ["H", 0.6667, 0.6667, 0.2636], ["H", 0.6667, 0.1667, 0.2636], ["H", 0.8333, 0.5, 0.2636], ["H", 0.0, 0.8333, 0.2636], ["H", 1.0, 0.3333, 0.2636], ["Ti", 0.5935, 0.7495, 0.7639], ["Ti", 0.1424, 0.8036, 0.7307], ["O", 0.9303, 0.8099, 0.883], ["O", 0.698, 0.1936, 0.7387], ["O", 0.5484, 0.4802, 0.6541], ["O", 0.704, 0.856, 0.9625], ["O", 0.1547, 0.4215, 0.9106], ["O", 0.321, 0.3363, 0.7488], ["O", 0.3115, 0.6892, 0.9611], ["O", 0.5032, 0.9138, 0.6995], ["O", 0.1961, 0.4011, 0.963], ["Ti", 0.6638, 0.6899, 0.9421], ["O", 0.5336, 0.5383, 0.7619], ["Ti", 0.1757, 0.596, 0.7636], ["O", 0.5439, 0.7003, 0.7216], ["O", 0.8341, 0.1461, 0.9582], ["Ti", 0.7751, 0.1297, 0.7741], ["O", 0.5876, 0.0961, 0.7958], ["O", 0.8007, 0.4174, 0.7023], ["O", 0.284, 0.909, 0.8105], ["O", 0.0132, 0.8085, 0.7576], ["O", 0.3196, 0.0026, 0.9158], ["Ti", 0.3142, 0.1625, 0.738], ["O", 0.4693, 0.0053, 0.651], ["O", 0.1664, 0.3144, 0.7929], ["Ti", 0.1409, 0.1539, 0.8113], ["O", 0.1325, 0.5867, 0.8025], ["Ca", 0.3605, 0.4077, 0.93], ["Ti", 0.4843, 0.4867, 0.7223], ["O", 0.3089, 0.7293, 0.854], ["Ti", 0.6166, 0.635, 0.8286], ["Ti", 0.3518, 0.852, 0.6721], ["Ti", 0.3211, 0.8392, 0.9349], ["O", 0.1954, 0.6724, 0.9126], ["O", 0.6348, 0.8086, 0.6561], ["Ti", 0.1924, 0.7362, 0.8282], ["O", 0.0635, 0.17, 0.8456], ["O", 0.9862, 0.0015, 0.9571], ["Ca", 0.8605, 0.961, 0.8571], ["Ti", 0.2541, 0.5869, 0.8824], ["O", 0.0056, 0.2749, 0.7109], ["O", 0.1707, 0.8389, 0.9581], ["O", 0.8557, 0.1798, 0.6546], ["O", 0.9822, 0.9665, 0.8069], ["O", 0.5538, 0.282, 0.9067], ["O", 0.1859, 0.7197, 0.6969], ["Ca", 0.4688, 0.316, 0.8608], ["O", 0.1587, 0.1714, 0.7072], ["O", 0.772, 0.505, 0.7575], ["O", 0.6376, 0.9282, 0.7609], ["O", 0.6261, 0.7558, 0.8546], ["Ti", 0.101, 0.2546, 0.7417], ["O", 0.6892, 0.7518, 0.798], ["Ca", 0.6896, 0.1788, 0.6863], ["O", 0.1687, 0.8355, 0.6515], ["Ti", 0.8291, 0.3908, 0.7412], ["Ti", 0.5719, 0.8331, 0.8872], ["O", 0.6727, 0.3252, 0.653], ["O", 0.4433, 0.2966, 0.7078], ["O", 0.0274, 0.5694, 0.7417], ["Ti", 0.8314, 0.6642, 0.7363], ["O", 0.8442, 0.6336, 0.6537], ["O", 0.5078, 0.1472, 0.8433], ["O", 0.965, 0.1119, 0.9028], ["Ti", 0.1512, 0.5235, 0.9438], ["O", 0.7933, 0.6501, 0.9573], ["O", 0.0263, 0.5328, 0.6545], ["O", 0.2734, 0.2721, 0.8888], ["O", 0.1416, 0.0929, 0.7619], ["O", 0.3561, 0.4679, 0.6951], ["O", 0.7895, 0.7993, 0.7471], ["O", 0.5098, 0.5703, 0.9631], ["O", 0.4132, 0.1456, 0.7664], ["O", 0.9963, 0.4939, 0.9608], ["O", 0.2713, 0.7824, 0.753], ["O", 0.7966, 0.0006, 0.6988], ["Ti", 0.295, 0.2826, 0.6792], ["O", 0.8004, 0.2981, 0.8466], ["Ti", 0.4554, 0.148, 0.9367], ["O", 0.2688, 0.9833, 0.7203], ["O", 0.8129, 0.111, 0.8122], ["Ti", 0.8784, 0.6403, 0.87], ["Ca", 0.1643, 0.4928, 0.6895], ["O", 0.9016, 0.3221, 0.7727], ["Ti", 0.8531, 0.0232, 0.9371], ["O", 0.9665, 0.7319, 0.7056], ["Ca", 0.0856, 0.9236, 0.9229], ["Ti", 0.3613, 0.4679, 0.7828], ["Ti", 0.6767, 0.132, 0.8377], ["Ti", 0.9587, 0.1296, 0.6783], ["O", 0.1579, 0.3136, 0.657], ["O", 0.3391, 0.7043, 0.6539], ["O", 0.4704, 0.8753, 0.9115], ["Ti", 0.6971, 0.4438, 0.9247], ["O", 0.9235, 0.0973, 0.7576], ["O", 0.9878, 0.0179, 0.6547], ["O", 0.0313, 0.679, 0.8474], ["O", 0.4437, 0.48, 0.8193], ["O", 0.3503, 0.2034, 0.9576], ["O", 0.8483, 0.5201, 0.901], ["Ti", 0.0294, 0.6851, 0.671], ["Ca", 0.479, 0.9901, 0.7471], ["Ti", 0.1164, 0.2715, 0.8825], ["O", 0.3101, 0.1797, 0.8194], ["O", 0.6749, 0.5673, 0.7088], ["Ti", 0.6927, 0.4792, 0.6731], ["O", 0.321, 0.1837, 0.6522], ["O", 0.6471, 0.328, 0.9582], ["Ti", 0.4188, 0.0904, 0.8081], ["O", 0.1924, 0.4577, 0.7455], ["O", 0.7154, 0.562, 0.8469], ["O", 0.395, 0.6477, 0.7789], ["O", 0.422, 0.6236, 0.8938], ["O", 0.6654, 0.001, 0.866], ["Ca", 0.9953, 0.3539, 0.8208], ["O", 0.7176, 0.8527, 0.9106], ["Ti", 0.6276, 0.8448, 0.6938], ["O", 0.4725, 0.0134, 0.9595], ["O", 0.1567, 0.4319, 0.8578], ["O", 0.6123, 0.5426, 0.9137], ["Ti", 0.9574, 0.9443, 0.7683]]}, "structure_after_r2scan": {"lattice_angstrom": [[9.567, 5.524, 0.0], [-9.567, 5.524, 0.0], [0.0, 0.0, 45.7]], "sites_fractional": [["Ga", 0.0002, 0.4989, 0.6129], ["Ga", 0.1699, 0.8357, 0.6122], ["Ga", 0.0019, 0.0032, 0.6147], ["Ga", 0.1662, 0.3324, 0.6147], ["Ga", 0.3365, 0.6693, 0.6131], ["Ga", 0.3319, 0.1678, 0.6139], ["Ga", 0.5037, 0.5006, 0.6135], ["Ga", 0.665, 0.8307, 0.6153], ["Ga", 0.4976, 1.0, 0.6141], ["Ga", 0.6663, 0.3317, 0.6133], ["Ga", 0.8362, 0.668, 0.612], ["Ga", 0.831, 0.1632, 0.6155], ["N", 0.1679, 0.6666, 0.5993], ["N", 0.3334, 0.0026, 0.5994], ["N", 0.1657, 0.1675, 0.5994], ["N", 0.3354, 0.5007, 0.601], ["N", 0.5026, 0.8361, 0.5997], ["N", 0.4999, 0.3321, 0.5996], ["N", 0.6695, 0.6684, 0.5995], ["N", 0.8324, 0.998, 0.6008], ["N", 0.6666, 0.1653, 0.6007], ["N", 0.8335, 0.4989, 0.5992], ["N", 0.0022, 0.8365, 0.6002], ["N", 0.9978, 0.3306, 0.6007], ["Ga", 0.1669, 0.6666, 0.5568], ["Ga", 0.3338, 0.0009, 0.557], ["Ga", 0.1664, 0.1667, 0.5572], ["Ga", 0.3335, 0.4998, 0.5576], ["Ga", 0.501, 0.8342, 0.5573], ["Ga", 0.4998, 0.333, 0.5571], ["Ga", 0.667, 0.6674, 0.557], ["Ga", 0.833, 0.9996, 0.5579], ["Ga", 0.6669, 0.1663, 0.5576], ["Ga", 0.8333, 0.4996, 0.5568], ["Ga", 0.0004, 0.8345, 0.5571], ["Ga", 0.9995, 0.3324, 0.5576], ["N", 0.0, 0.5, 0.5431], ["N", 0.1667, 0.8333, 0.5431], ["N", 0.0, 0.0, 0.5431], ["N", 0.1667, 0.3333, 0.5431], ["N", 0.3333, 0.6667, 0.5431], ["N", 0.3333, 0.1667, 0.5431], ["N", 0.5, 0.5, 0.5431], ["N", 0.6667, 0.8333, 0.5431], ["N", 0.5, 0.0, 0.5431], ["N", 0.6667, 0.3333, 0.5431], ["N", 0.8333, 0.6667, 0.5431], ["N", 0.8333, 0.1667, 0.5431], ["Ga", 0.0, 0.5, 0.5003], ["Ga", 0.1667, 0.8333, 0.5003], ["Ga", 0.0, 0.0, 0.5003], ["Ga", 0.1667, 0.3333, 0.5003], ["Ga", 0.3333, 0.6667, 0.5003], ["Ga", 0.3333, 0.1667, 0.5003], ["Ga", 0.5, 0.5, 0.5003], ["Ga", 0.6667, 0.8333, 0.5003], ["Ga", 0.5, 0.0, 0.5003], ["Ga", 0.6667, 0.3333, 0.5003], ["Ga", 0.8333, 0.6667, 0.5003], ["Ga", 0.8333, 0.1667, 0.5003], ["N", 0.1667, 0.6667, 0.4863], ["N", 0.3333, 1.0, 0.4863], ["N", 0.1667, 0.1667, 0.4863], ["N", 0.3333, 0.5, 0.4863], ["N", 0.5, 0.8333, 0.4863], ["N", 0.5, 0.3333, 0.4863], ["N", 0.6667, 0.6667, 0.4863], ["N", 0.8333, 1.0, 0.4863], ["N", 0.6667, 0.1667, 0.4863], ["N", 0.8333, 0.5, 0.4863], ["N", 0.0, 0.8333, 0.4863], ["N", 1.0, 0.3333, 0.4863], ["Ga", 0.1667, 0.6667, 0.4435], ["Ga", 0.3333, 1.0, 0.4435], ["Ga", 0.1667, 0.1667, 0.4435], ["Ga", 0.3333, 0.5, 0.4435], ["Ga", 0.5, 0.8333, 0.4435], ["Ga", 0.5, 0.3333, 0.4435], ["Ga", 0.6667, 0.6667, 0.4435], ["Ga", 0.8333, 1.0, 0.4435], ["Ga", 0.6667, 0.1667, 0.4435], ["Ga", 0.8333, 0.5, 0.4435], ["Ga", 0.0, 0.8333, 0.4435], ["Ga", 1.0, 0.3333, 0.4435], ["N", 0.0, 0.5, 0.4294], ["N", 0.1667, 0.8333, 0.4294], ["N", 0.0, 0.0, 0.4294], ["N", 0.1667, 0.3333, 0.4294], ["N", 0.3333, 0.6667, 0.4294], ["N", 0.3333, 0.1667, 0.4294], ["N", 0.5, 0.5, 0.4294], ["N", 0.6667, 0.8333, 0.4294], ["N", 0.5, 0.0, 0.4294], ["N", 0.6667, 0.3333, 0.4294], ["N", 0.8333, 0.6667, 0.4294], ["N", 0.8333, 0.1667, 0.4294], ["Ga", 0.0, 0.5, 0.3866], ["Ga", 0.1667, 0.8333, 0.3866], ["Ga", 0.0, 0.0, 0.3866], ["Ga", 0.1667, 0.3333, 0.3866], ["Ga", 0.3333, 0.6667, 0.3866], ["Ga", 0.3333, 0.1667, 0.3866], ["Ga", 0.5, 0.5, 0.3866], ["Ga", 0.6667, 0.8333, 0.3866], ["Ga", 0.5, 0.0, 0.3866], ["Ga", 0.6667, 0.3333, 0.3866], ["Ga", 0.8333, 0.6667, 0.3866], ["Ga", 0.8333, 0.1667, 0.3866], ["N", 0.1667, 0.6667, 0.3726], ["N", 0.3333, 1.0, 0.3726], ["N", 0.1667, 0.1667, 0.3726], ["N", 0.3333, 0.5, 0.3726], ["N", 0.5, 0.8333, 0.3726], ["N", 0.5, 0.3333, 0.3726], ["N", 0.6667, 0.6667, 0.3726], ["N", 0.8333, 1.0, 0.3726], ["N", 0.6667, 0.1667, 0.3726], ["N", 0.8333, 0.5, 0.3726], ["N", 0.0, 0.8333, 0.3726], ["N", 1.0, 0.3333, 0.3726], ["H", 0.3333, 1.0, 0.3503], ["H", 0.1667, 0.1667, 0.3503], ["H", 0.3333, 0.5, 0.3503], ["H", 0.5, 0.8333, 0.3503], ["H", 0.6667, 0.6667, 0.3503], ["H", 0.6667, 0.1667, 0.3503], ["H", 0.8333, 0.5, 0.3503], ["H", 0.0, 0.8333, 0.3503], ["H", 1.0, 0.3333, 0.3503], ["Ga", 0.9976, 0.4975, 0.0013], ["Ga", 0.1666, 0.8309, 0.9975], ["Ga", 0.998, 0.9982, 0.9993], ["Ga", 0.1678, 0.3366, 0.0017], ["Ga", 0.3315, 0.666, 0.001], ["Ga", 0.3338, 0.1669, 0.9988], ["Ga", 0.5008, 0.5064, 0.0024], ["Ga", 0.6695, 0.8345, 0.002], ["Ga", 0.4987, 0.999, 0.9999], ["Ga", 0.6652, 0.3321, 0.9989], ["Ga", 0.8314, 0.6651, 0.9995], ["Ga", 0.8332, 0.1638, 0.9988], ["N", 0.164, 0.6662, 0.0145], ["N", 0.3316, 0.9999, 0.0135], ["N", 0.1668, 0.1661, 0.0128], ["N", 0.3339, 0.5031, 0.0159], ["N", 0.5001, 0.8335, 0.0137], ["N", 0.4993, 0.3349, 0.0133], ["N", 0.6701, 0.6687, 0.0157], ["N", 0.8359, 0.0016, 0.0149], ["N", 0.667, 0.1661, 0.013], ["N", 0.8305, 0.4983, 0.0134], ["N", 0.0002, 0.8319, 0.0125], ["N", 0.9968, 0.3295, 0.0144], ["Ga", 0.1662, 0.6673, 0.0567], ["Ga", 0.3326, 0.9997, 0.0562], ["Ga", 0.1668, 0.1663, 0.0562], ["Ga", 0.3335, 0.5009, 0.0577], ["Ga", 0.4999, 0.8334, 0.0567], ["Ga", 0.4999, 0.3332, 0.0564], ["Ga", 0.6677, 0.6672, 0.0575], ["Ga", 0.8343, 0.0009, 0.057], ["Ga", 0.6672, 0.1667, 0.0561], ["Ga", 0.8326, 0.4999, 0.0565], ["Ga", 0.0003, 0.833, 0.0559], ["Ga", 0.999, 0.3323, 0.0568], ["N", 0.0, 0.5, 0.0708], ["N", 0.1667, 0.8333, 0.0708], ["N", 0.0, 0.0, 0.0708], ["N", 0.1667, 0.3333, 0.0708], ["N", 0.3333, 0.6667, 0.0708], ["N", 0.3333, 0.1667, 0.0708], ["N", 0.5, 0.5, 0.0708], ["N", 0.6667, 0.8333, 0.0708], ["N", 0.5, 0.0, 0.0708], ["N", 0.6667, 0.3333, 0.0708], ["N", 0.8333, 0.6667, 0.0708], ["N", 0.8333, 0.1667, 0.0708], ["Ga", 0.0, 0.5, 0.1137], ["Ga", 0.1667, 0.8333, 0.1137], ["Ga", 0.0, 0.0, 0.1137], ["Ga", 0.1667, 0.3333, 0.1137], ["Ga", 0.3333, 0.6667, 0.1137], ["Ga", 0.3333, 0.1667, 0.1137], ["Ga", 0.5, 0.5, 0.1137], ["Ga", 0.6667, 0.8333, 0.1137], ["Ga", 0.5, 0.0, 0.1137], ["Ga", 0.6667, 0.3333, 0.1137], ["Ga", 0.8333, 0.6667, 0.1137], ["Ga", 0.8333, 0.1667, 0.1137], ["N", 0.1667, 0.6667, 0.1277], ["N", 0.3333, 1.0, 0.1277], ["N", 0.1667, 0.1667, 0.1277], ["N", 0.3333, 0.5, 0.1277], ["N", 0.5, 0.8333, 0.1277], ["N", 0.5, 0.3333, 0.1277], ["N", 0.6667, 0.6667, 0.1277], ["N", 0.8333, 1.0, 0.1277], ["N", 0.6667, 0.1667, 0.1277], ["N", 0.8333, 0.5, 0.1277], ["N", 0.0, 0.8333, 0.1277], ["N", 1.0, 0.3333, 0.1277], ["Ga", 0.1667, 0.6667, 0.1705], ["Ga", 0.3333, 1.0, 0.1705], ["Ga", 0.1667, 0.1667, 0.1705], ["Ga", 0.3333, 0.5, 0.1705], ["Ga", 0.5, 0.8333, 0.1705], ["Ga", 0.5, 0.3333, 0.1705], ["Ga", 0.6667, 0.6667, 0.1705], ["Ga", 0.8333, 1.0, 0.1705], ["Ga", 0.6667, 0.1667, 0.1705], ["Ga", 0.8333, 0.5, 0.1705], ["Ga", 0.0, 0.8333, 0.1705], ["Ga", 1.0, 0.3333, 0.1705], ["N", 0.0, 0.5, 0.1845], ["N", 0.1667, 0.8333, 0.1845], ["N", 0.0, 0.0, 0.1845], ["N", 0.1667, 0.3333, 0.1845], ["N", 0.3333, 0.6667, 0.1845], ["N", 0.3333, 0.1667, 0.1845], ["N", 0.5, 0.5, 0.1845], ["N", 0.6667, 0.8333, 0.1845], ["N", 0.5, 0.0, 0.1845], ["N", 0.6667, 0.3333, 0.1845], ["N", 0.8333, 0.6667, 0.1845], ["N", 0.8333, 0.1667, 0.1845], ["Ga", 0.0, 0.5, 0.2273], ["Ga", 0.1667, 0.8333, 0.2273], ["Ga", 0.0, 0.0, 0.2273], ["Ga", 0.1667, 0.3333, 0.2273], ["Ga", 0.3333, 0.6667, 0.2273], ["Ga", 0.3333, 0.1667, 0.2273], ["Ga", 0.5, 0.5, 0.2273], ["Ga", 0.6667, 0.8333, 0.2273], ["Ga", 0.5, 0.0, 0.2273], ["Ga", 0.6667, 0.3333, 0.2273], ["Ga", 0.8333, 0.6667, 0.2273], ["Ga", 0.8333, 0.1667, 0.2273], ["N", 0.1667, 0.6667, 0.2413], ["N", 0.3333, 1.0, 0.2413], ["N", 0.1667, 0.1667, 0.2413], ["N", 0.3333, 0.5, 0.2413], ["N", 0.5, 0.8333, 0.2413], ["N", 0.5, 0.3333, 0.2413], ["N", 0.6667, 0.6667, 0.2413], ["N", 0.8333, 1.0, 0.2413], ["N", 0.6667, 0.1667, 0.2413], ["N", 0.8333, 0.5, 0.2413], ["N", 0.0, 0.8333, 0.2413], ["N", 1.0, 0.3333, 0.2413], ["H", 0.3333, 1.0, 0.2636], ["H", 0.1667, 0.1667, 0.2636], ["H", 0.3333, 0.5, 0.2636], ["H", 0.5, 0.8333, 0.2636], ["H", 0.6667, 0.6667, 0.2636], ["H", 0.6667, 0.1667, 0.2636], ["H", 0.8333, 0.5, 0.2636], ["H", 0.0, 0.8333, 0.2636], ["H", 1.0, 0.3333, 0.2636], ["Ti", 0.5912, 0.6862, 0.7626], ["Ti", 0.1357, 0.7186, 0.7345], ["O", 0.9737, 0.8015, 0.8852], ["O", 0.6885, 0.1337, 0.743], ["O", 0.5517, 0.5118, 0.6525], ["O", 0.6979, 0.8383, 0.9623], ["O", 0.1301, 0.3809, 0.9106], ["O", 0.3245, 0.2726, 0.752], ["O", 0.303, 0.6678, 0.961], ["O", 0.4928, 0.8752, 0.7012], ["O", 0.1961, 0.3815, 0.963], ["Ti", 0.6647, 0.6669, 0.9419], ["O", 0.548, 0.4765, 0.7609], ["Ti", 0.1916, 0.5244, 0.7652], ["O", 0.5413, 0.6503, 0.7204], ["O", 0.8294, 0.1281, 0.9586], ["Ti", 0.7706, 0.0633, 0.7764], ["O", 0.5949, 0.0402, 0.7983], ["O", 0.8569, 0.3369, 0.7068], ["O", 0.3026, 0.8478, 0.8108], ["O", 0.0102, 0.7459, 0.7593], ["O", 0.3326, 0.9839, 0.9141], ["Ti", 0.3156, 0.0897, 0.7392], ["O", 0.4674, 0.9955, 0.654], ["O", 0.1904, 0.2638, 0.7973], ["Ti", 0.1365, 0.0895, 0.8139], ["O", 0.1445, 0.5276, 0.8035], ["Ca", 0.3614, 0.3828, 0.9315], ["Ti", 0.4759, 0.389, 0.7239], ["O", 0.3469, 0.6859, 0.855], ["Ti", 0.6348, 0.5839, 0.8317], ["Ti", 0.3477, 0.8323, 0.674], ["Ti", 0.314, 0.8106, 0.9335], ["O", 0.1932, 0.6428, 0.912], ["O", 0.6533, 0.8119, 0.6553], ["Ti", 0.2208, 0.6802, 0.8292], ["O", 0.0608, 0.1192, 0.8477], ["O", 0.9841, 0.9907, 0.9583], ["Ca", 0.8569, 0.9064, 0.8609], ["Ti", 0.2488, 0.5421, 0.8836], ["O", 0.0234, 0.1897, 0.7028], ["O", 0.178, 0.8328, 0.9573], ["O", 0.8124, 0.1378, 0.6563], ["O", 0.9721, 0.9042, 0.8094], ["O", 0.5604, 0.2501, 0.9058], ["O", 0.1791, 0.6776, 0.6958], ["Ca", 0.4287, 0.2288, 0.864], ["O", 0.1747, 0.1009, 0.7137], ["O", 0.7777, 0.4468, 0.7586], ["O", 0.633, 0.8653, 0.7632], ["O", 0.6137, 0.6843, 0.8586], ["Ti", 0.1069, 0.1789, 0.7424], ["O", 0.6634, 0.6869, 0.7998], ["Ca", 0.6439, 0.1648, 0.6881], ["O", 0.1717, 0.8254, 0.6533], ["Ti", 0.8301, 0.3199, 0.7452], ["Ti", 0.5562, 0.7803, 0.8871], ["O", 0.6739, 0.3415, 0.6542], ["O", 0.4725, 0.2206, 0.7167], ["O", 0.0434, 0.5226, 0.7443], ["Ti", 0.8241, 0.6024, 0.7388], ["O", 0.855, 0.6514, 0.653], ["O", 0.5231, 0.109, 0.8445], ["O", 0.9502, 0.0716, 0.9034], ["Ti", 0.1449, 0.4973, 0.9436], ["O", 0.8007, 0.6483, 0.9589], ["O", 0.0086, 0.5142, 0.6535], ["O", 0.2485, 0.2096, 0.8956], ["O", 0.143, 0.0331, 0.7673], ["O", 0.3442, 0.3738, 0.6981], ["O", 0.7856, 0.7394, 0.7504], ["O", 0.5086, 0.5522, 0.9633], ["O", 0.4105, 0.0854, 0.7718], ["O", 0.9952, 0.4771, 0.9612], ["O", 0.2824, 0.7094, 0.7535], ["O", 0.7735, 0.9317, 0.705], ["Ti", 0.214, 0.2175, 0.6776], ["O", 0.8204, 0.2403, 0.8497], ["Ti", 0.4602, 0.1235, 0.9373], ["O", 0.2727, 0.9145, 0.7252], ["O", 0.8155, 0.0494, 0.8137], ["Ti", 0.9268, 0.6322, 0.8727], ["Ca", 0.086, 0.4217, 0.6931], ["O", 0.9036, 0.2577, 0.7752], ["Ti", 0.8413, 0.9968, 0.9391], ["O", 0.9545, 0.6664, 0.7078], ["Ca", 0.1146, 0.9563, 0.9228], ["Ti", 0.3867, 0.3957, 0.7868], ["Ti", 0.6845, 0.0828, 0.8392], ["Ti", 0.8926, 0.0577, 0.6784], ["O", 0.1575, 0.3232, 0.6547], ["O", 0.3498, 0.7005, 0.6531], ["O", 0.468, 0.8368, 0.9121], ["Ti", 0.6984, 0.4128, 0.9231], ["O", 0.9276, 0.0384, 0.7582], ["O", 0.0046, 0.0203, 0.6554], ["O", 0.0784, 0.6385, 0.8533], ["O", 0.476, 0.4076, 0.8227], ["O", 0.3469, 0.1748, 0.9573], ["O", 0.8586, 0.5, 0.902], ["Ti", 0.0299, 0.6688, 0.6712], ["Ca", 0.4738, 0.928, 0.7506], ["Ti", 0.1035, 0.2266, 0.8845], ["O", 0.2924, 0.095, 0.8252], ["O", 0.6729, 0.4998, 0.7086], ["Ti", 0.689, 0.5016, 0.6687], ["O", 0.3125, 0.1756, 0.6535], ["O", 0.646, 0.3121, 0.9585], ["Ti", 0.4256, 0.0342, 0.8103], ["O", 0.1555, 0.3666, 0.7434], ["O", 0.7905, 0.582, 0.8449], ["O", 0.3847, 0.5567, 0.7782], ["O", 0.4064, 0.572, 0.8998], ["O", 0.658, 0.942, 0.8654], ["Ca", 0.007, 0.2956, 0.8215], ["O", 0.7105, 0.8107, 0.9103], ["Ti", 0.6035, 0.7947, 0.6938], ["O", 0.4792, 0.9939, 0.9594], ["O", 0.1698, 0.3878, 0.8585], ["O", 0.6121, 0.5105, 0.9156], ["Ti", 0.9587, 0.8831, 0.7707]]}, "definitions": "The barrier for holes is the channel's valence edge less the insulator's, and that for electrons is the insulator's conduction edge less the channel's. By our own rule, the glass's valence edge passes over one filled level for every 20 anions, which in oxides usually puts it 0.2 to 0.7 eV under the highest, and with nitrogen can put it further. Its conduction edge passes over up to as many empty levels that are spread over fewer than ten atoms.", "run_times": ["r²SCAN and HSE06 on the channel's crystal (4 atoms): 11 s on 16 vCPUs (Intel Xeon).", "melt, quench and vibrations of the glass with PET-MAD, 6 runs (112 atoms): 832 to 1,968 s each on 4 vCPUs (AMD EPYC, Intel Xeon).", "r²SCAN relaxation of the glass in the DFT code, 6 runs (112 atoms): 443 to 1,408 s each on 16 vCPUs (Intel Xeon).", "levels of the glass in the DFT code, once with HSE06 and twice with dielectric-dependent PBE0, 6 runs (112 atoms): 625 to 1,072 s each on 16 vCPUs (Intel Xeon).", "melt and quench of the insulator on the channel with PET-MAD, 10 runs (289 atoms): 631 to 1,719 s each on 16 vCPUs (AMD EPYC, Intel Xeon).", "r²SCAN relaxation of the stack in the DFT code, 10 runs (379 atoms): 411 to 1,084 s each on 16 vCPUs (Intel Xeon)."]}